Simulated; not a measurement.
{"reaction": "W(NEt2)6 → WH(NEt2)5 + EtN=CHMe", "what": "β-Hydride elimination from NEt2 in hexakis(diethylamido)tungsten, in the gas", "ligands": {"NEt2": "diethylamido"}, "about": "Each species is calculated as one uncharged molecule in vacuum, in its lowest form found, whatever its form in a real solid, liquid or vapour. Molecules are chosen to fill series, and some have never been made.", "series": ["β-Hydride elimination from X in WX6, in the gas"], "method": {"program": "The DFT code, in Gaussian basis sets, with all electrons and scalar relativity (X2C).", "structures": "Shapes, conformers and spins were searched with the learned potential OrbMol-v2. The lowest few of each spin were then relaxed in PBE0-D3(BJ), which also gave the harmonic vibrations. That used x2c-TZVPPall on C and H, and the energies' basis on other atoms.", "energies": "Single points on those structures, each with a search for lower electronic states, in x2c-TZVPPall (quadruple zeta from K on) with added diffuse functions, and with no counterpoise correction. Open shells are unrestricted, and so is a singlet where that lowers it. Each species has the spin that is lowest in ωB97M-V, which is the main method. ωB97M(2) is a double hybrid.", "thermal_terms": "An ideal gas at 1 bar, of rigid rotors with PBE0-D3(BJ)'s unscaled harmonic vibrations. The entropy of modes under about 100 cm⁻¹ is damped by Grimme's formula. Only one conformer counts, so entropies and free energies of floppy molecules are rough. All the methods share these terms, and the spin–orbit shift.", "charges_and_bond_orders": "Intrinsic charges and spin populations come from the DFT code's own form of intrinsic atomic orbitals, and bond orders are Wiberg–Mayer indices in similar orbitals.", "spin_orbit_coupling": "Its shift is that of self-consistent two-component PBE0, in a triple-zeta basis with spin–orbit core potentials on heavy atoms. A light degenerate radical has its first-order lowering instead, and a free F, Cl or Br atom has its hydride's shift plus that lowering (an atom's from the DFT code's built-in PBE atom)."}, "check_against_measurements": "This kind of step is unchecked, as the check had no such case. On 16 measured enthalpies of reductive elimination (of H2, CH4, SiH4 or a halogen, mostly from groups 13 and 14), ωB97M-V is off by a mean of 11 kJ/mol (3.7%), and passes the marks that were set beforehand.", "check_of_the_search": "Of 139 random reactions that were searched again, with 2.5 times the effort and other random starts, 0 of 263 species and 2 of 32 saddles came out over 4 kJ/mol lower. The largest fall in a barrier was 41 kJ/mol (13%). The reaction enthalpies moved by a mean of 0.1 kJ/mol (0.04%). That leaves out 1 whose repeat hadn't ended.", "products_less_reactants": {"enthalpy_at_298_K_kJ_per_mol": {"ωB97M-V": 84.3, "PBE0-D3(BJ)": 99.1, "r²SCAN-D4": 95.7, "ωB97M(2)": 102.5}, "agreement": "The 4 values agree on its sign. They span 18 kJ/mol, or 22% of ωB97M-V's.", "its_parts_kJ_per_mol": {"ωB97M-V electronic energy": 106.2, "spin–orbit shift": -0.4, "PBE0-D3(BJ) zero-point energy": -24.2, "heating to 298 K": 2.8}, "PBE0-D3(BJ)_entropy_at_298_K_J_per_mol_K": 239, "ωB97M-V_Gibbs_energy_at_1_bar_kJ_per_mol": {"298 K": 13, "500 K": -36, "700 K": -84}, "D3(BJ)_dispersion's_part_of_PBE0's_value_kJ_per_mol": 57.1}, "barrier": {"path": "One step, in the reactant's spin, in which a hydrogen moves from the ligand's β carbon to the centre, through a four-membered ring. No other mechanism was searched, and one may be faster.", "search": "It's the lowest found in 48 tries with the learned potential OrbMol-v2, refined in PBE0-D3(BJ). Only the potential's own saddle, which lies close by, was followed downhill to both sides.", "check_against_measurements": "This reaction counts as unchecked, as the check had too few cases like it. A check on 9 measured activation energies (of β-hydride elimination from alkyls of B, Al and Ga, and of the decay of SiH4, Si2H6 and GeH4) missed its marks, as only 5 gave a saddle in PBE0. With ωB97M-V added for such saddles, 9 of the same cases give one, and ωB97M-V is off by a mean of 10 kJ/mol (6.3%), and most on Si2H6, whose saddle lies under its products. Its changes between like molecules are 83% off, and too few are clear for a verdict.", "from_the_separate_reactants_to_the_saddle_without_tunnelling": {"enthalpy_at_298_K_kJ_per_mol": {"ωB97M-V": 243.0, "PBE0-D3(BJ)": 225.9, "r²SCAN-D4": 208.5, "ωB97M(2)": 235.2}, "agreement": "The 4 values agree on its sign. They span 35 kJ/mol, or 14% of ωB97M-V's.", "its_parts_kJ_per_mol": {"ωB97M-V electronic energy": 256.4, "spin–orbit shift": -0.7, "PBE0-D3(BJ) zero-point energy": -10.5, "heating to 298 K": -2.1}, "PBE0-D3(BJ)_entropy_at_298_K_J_per_mol_K": -4, "ωB97M-V_Gibbs_energy_at_1_bar_kJ_per_mol": {"298 K": 244, "500 K": 244, "700 K": 243}, "D3(BJ)_dispersion's_part_of_PBE0's_value_kJ_per_mol": 1.7}, "saddle_in_PBE0-D3(BJ)": {"imaginary_wavenumber_cm⁻¹": 107, "breaking": [{"bond": "C–H", "length_Å": 1.242, "order": 0.62}, {"bond": "W–N", "length_Å": 2.997, "order": 0.34}], "forming": [{"bond": "W–H", "length_Å": 1.931, "order": 0.24}], "moving_hydrogen's_intrinsic_charge_e": 0.01, "centre's_intrinsic_charge_e": 1.52, "atoms_Å": "W 0.000 0.000 0.000; C 0.591 -4.112 1.159; C 0.107 -3.082 0.145; N -0.441 -1.847 0.686; C -1.370 -2.123 1.778; C -2.571 -2.980 1.417; H 1.115 -4.910 0.629; H -0.225 -4.569 1.717; H 1.289 -3.682 1.880; H -0.643 -3.570 -0.492; H 0.934 -2.824 -0.508; H -0.820 -2.610 2.594; H -1.749 -1.184 2.162; H -3.149 -3.182 2.322; H -3.218 -2.440 0.730; H -2.294 -3.942 0.981; C -1.957 0.979 -3.677; C -0.738 0.374 -2.998; N -0.978 -0.318 -1.737; C -1.959 -1.384 -1.922; C -1.583 -2.449 -2.945; H -2.674 0.226 -4.008; H -2.476 1.673 -3.015; H -1.634 1.533 -4.561; H -0.005 1.151 -2.808; H -0.267 -0.321 -3.706; H -2.130 -1.842 -0.956; H -2.915 -0.951 -2.226; H -2.340 -3.236 -2.928; H -0.621 -2.911 -2.718; H -1.542 -2.061 -3.965; C 2.105 3.107 -2.278; C 1.859 2.347 -0.980; N 0.507 1.867 -0.748; C -0.472 2.896 -1.065; C -0.359 4.194 -0.274; H 1.626 4.087 -2.296; H 1.752 2.553 -3.150; H 3.178 3.266 -2.401; H 2.524 1.492 -0.953; H 2.176 2.997 -0.149; H -1.470 2.480 -0.933; H -0.410 3.150 -2.131; H -1.130 4.893 -0.604; H -0.496 4.032 0.794; H 0.608 4.677 -0.418; C 2.286 2.182 2.819; C 0.899 1.794 2.327; N 0.766 0.431 1.833; C 1.209 -0.532 2.829; C 0.528 -0.428 4.186; H 2.595 1.628 3.707; H 3.037 2.026 2.042; H 2.292 3.243 3.077; H 0.178 1.969 3.138; H 0.622 2.462 1.519; H 1.047 -1.523 2.419; H 2.294 -0.439 2.981; H 0.778 0.494 4.713; H -0.557 -0.479 4.086; H 0.846 -1.261 4.816; C -4.935 -0.379 -0.460; C -3.824 0.627 -0.223; N -2.894 0.163 0.762; C -2.147 1.130 1.359; C -2.693 2.532 1.620; H -5.501 -0.536 0.460; H -5.624 -0.028 -1.234; H -4.539 -1.346 -0.772; H -3.311 0.841 -1.178; H -4.294 1.580 0.063; H -1.669 0.756 2.270; H -1.122 1.401 0.711; H -1.991 3.100 2.231; H -2.894 3.100 0.714; H -3.629 2.436 2.176; C 3.514 -1.922 0.573; C 3.003 -0.584 0.060; N 1.740 -0.649 -0.671; C 1.944 -1.251 -1.987; C 2.697 -0.400 -2.998; H 4.462 -1.768 1.093; H 2.812 -2.367 1.275; H 3.695 -2.638 -0.229; H 3.775 -0.148 -0.585; H 2.880 0.098 0.895; H 0.976 -1.516 -2.398; H 2.491 -2.193 -1.860; H 2.152 0.512 -3.229; H 3.696 -0.125 -2.658; H 2.814 -0.967 -3.924"}}, "rates": {"method": "Transition-state theory for this one path, with no tunnelling or recrossing. It's capped where the step or its reverse would outrun the collisions of hard spheres 5 Å across. It's the forward rate alone, in the high-pressure limit, so a small molecule at a reactor's pressure can be far slower, and a surface far faster. The rates aren't checked against measurements, and an error of 10 kJ/mol changes one 8-fold at 300 °C. The methods share their entropies, whose error can be tenfold too, and isn't in the spread.", "200 °C": {"log10_of_the_rate_per_s": {"ωB97M-V": -13.9, "PBE0-D3(BJ)": -12.0, "r²SCAN-D4": -10.1, "ωB97M(2)": -13.0}, "spread_across_methods_in_powers_of_ten": 3.8, "in_ωB97M-V": {"set_by": "the saddle", "ΔH_kJ_per_mol": 242, "log10_of_the_prefactor_of_exp(−ΔH/RT)_per_s": 12.8}}, "300 °C": {"log10_of_the_rate_per_s": {"ωB97M-V": -9.1, "PBE0-D3(BJ)": -7.5, "r²SCAN-D4": -6.0, "ωB97M(2)": -8.4}, "spread_across_methods_in_powers_of_ten": 3.1, "in_ωB97M-V": {"set_by": "the saddle", "ΔH_kJ_per_mol": 241, "log10_of_the_prefactor_of_exp(−ΔH/RT)_per_s": 12.9}}, "400 °C": {"log10_of_the_rate_per_s": {"ωB97M-V": -5.7, "PBE0-D3(BJ)": -4.4, "r²SCAN-D4": -3.0, "ωB97M(2)": -5.1}, "spread_across_methods_in_powers_of_ten": 2.7, "in_ωB97M-V": {"set_by": "the saddle", "ΔH_kJ_per_mol": 241, "log10_of_the_prefactor_of_exp(−ΔH/RT)_per_s": 13.0}}}, "species": [{"species": "W(NEt2)6", "name": "hexakis(diethylamido)tungsten", "formula": "C24H60N6W", "spin": "singlet", "starts_relaxed": {"by the learned potential": 80, "by DFT, until clearly higher": 2}, "in_PBE0-D3(BJ)": {"bonds_to_the_centre": [{"ligand": "NEt2", "count": 4, "distances_Å": {"W–N": 2.047}, "bond_order": 0.85, "relaxed_force_constant_N_per_m": 245, "ligand's_intrinsic_charge_e": -0.27}, {"ligand": "NEt2", "count": 2, "distances_Å": {"W–N": 2.031}, "bond_order": 0.88, "relaxed_force_constant_N_per_m": 269, "ligand's_intrinsic_charge_e": -0.26}], "angles_degrees": {"N–W–N": [90, 180]}, "centre's_charge_e": {"intrinsic": 1.62, "Bader": 2.73}, "dipole_moment_D": 0.0, "highest_filled_level_eV": -5.31, "orbital_gap_eV": 4.18, "zero_point_energy_kJ_per_mol": 2210.5, "entropy_at_298_K_J_per_mol_K": 964, "strongest_harmonic_infrared_bands_[cm⁻¹,km/mol]": [[892, 416], [1044, 504], [1379, 264], [2997, 398], [3055, 447]], "atoms_Å": "W 0.000 0.000 0.000; C 0.712 -4.000 1.414; C 0.220 -3.095 0.289; N -0.463 -1.872 0.687; C -1.522 -2.167 1.642; C -2.509 -3.262 1.251; H 1.269 -4.834 0.981; H -0.099 -4.422 2.008; H 1.382 -3.478 2.097; H -0.440 -3.694 -0.356; H 1.070 -2.819 -0.325; H -1.078 -2.448 2.609; H -2.076 -1.254 1.820; H -3.288 -3.327 2.014; H -2.999 -3.053 0.300; H -2.046 -4.246 1.172; C -1.701 0.803 -3.798; C -0.497 0.246 -3.050; N -0.782 -0.472 -1.814; C -1.704 -1.574 -2.055; C -1.273 -2.598 -3.097; H -2.375 0.023 -4.157; H -2.276 1.490 -3.175; H -1.351 1.359 -4.670; H 0.173 1.061 -2.801; H 0.057 -0.406 -3.738; H -1.858 -2.078 -1.107; H -2.685 -1.180 -2.354; H -2.019 -3.393 -3.145; H -0.317 -3.055 -2.837; H -1.186 -2.173 -4.098; C -0.245 4.282 -0.330; C -0.510 2.920 -0.962; N 0.463 1.872 -0.687; C 1.813 2.342 -0.969; C 2.041 2.981 -2.336; H 0.659 4.760 -0.708; H -0.153 4.220 0.755; H -1.084 4.946 -0.550; H -1.480 2.571 -0.629; H -0.595 3.068 -2.049; H 2.489 1.502 -0.867; H 2.116 3.074 -0.206; H 3.102 3.215 -2.445; H 1.768 2.311 -3.152; H 1.485 3.908 -2.472; C 2.435 2.167 2.707; C 1.010 1.831 2.287; N 0.782 0.472 1.814; C 1.191 -0.502 2.817; C 0.538 -0.372 4.187; H 2.772 1.585 3.567; H 3.141 2.010 1.891; H 2.484 3.221 2.989; H 0.348 2.045 3.136; H 0.709 2.504 1.492; H 0.976 -1.486 2.416; H 2.279 -0.459 2.955; H 0.788 0.564 4.689; H -0.548 -0.444 4.121; H 0.886 -1.186 4.826; C -4.166 -0.131 0.078; C -3.009 0.809 -0.236; N -1.831 0.678 0.613; C -2.161 1.106 1.968; C -2.468 2.587 2.144; H -4.587 0.033 1.071; H -4.969 0.032 -0.645; H -3.858 -1.172 0.008; H -2.700 0.654 -1.264; H -3.392 1.837 -0.187; H -3.027 0.540 2.337; H -1.333 0.840 2.615; H -2.659 2.792 3.200; H -1.627 3.203 1.829; H -3.350 2.906 1.587; C 3.672 -1.859 0.654; C 3.071 -0.556 0.144; N 1.831 -0.678 -0.613; C 2.098 -1.358 -1.875; C 2.959 -0.596 -2.875; H 4.570 -1.639 1.235; H 2.975 -2.388 1.302; H 3.966 -2.534 -0.151; H 3.833 -0.055 -0.468; H 2.887 0.099 0.988; H 1.147 -1.592 -2.339; H 2.587 -2.323 -1.682; H 2.506 0.358 -3.137; H 3.967 -0.404 -2.506; H 3.056 -1.186 -3.789"}}, {"species": "WH(NEt2)5", "name": "pentakis(diethylamido)hydridotungsten", "formula": "C20H51N5W", "spin": "singlet", "starts_relaxed": {"by the learned potential": 68, "by DFT, until clearly higher": 2}, "in_PBE0-D3(BJ)": {"bonds_to_the_centre": [{"ligand": "H", "count": 1, "distances_Å": {"W–H": 1.761}, "bond_order": 0.61, "relaxed_force_constant_N_per_m": 182, "ligand's_intrinsic_charge_e": -0.35}, {"ligand": "NEt2", "count": 2, "distances_Å": {"W–N": 1.995}, "bond_order": 0.96, "relaxed_force_constant_N_per_m": 280, "ligand's_intrinsic_charge_e": -0.22}, {"ligand": "NEt2", "count": 1, "distances_Å": {"W–N": 2.023}, "bond_order": 0.92, "relaxed_force_constant_N_per_m": 256, "ligand's_intrinsic_charge_e": -0.23}, {"ligand": "NEt2", "count": 1, "distances_Å": {"W–N": 2.046}, "bond_order": 0.83, "relaxed_force_constant_N_per_m": 259, "ligand's_intrinsic_charge_e": -0.3}, {"ligand": "NEt2", "count": 1, "distances_Å": {"W–N": 2.01}, "bond_order": 0.93, "relaxed_force_constant_N_per_m": 276, "ligand's_intrinsic_charge_e": -0.22}], "angles_degrees": {"H–W–N": [75, 79, 88, 176], "N–W–N": [87, 88, 89, 92, 93, 101, 105, 154, 175]}, "centre's_charge_e": {"intrinsic": 1.55, "Bader": 2.63}, "dipole_moment_D": 1.49, "highest_filled_level_eV": -5.13, "orbital_gap_eV": 3.91, "zero_point_energy_kJ_per_mol": 1858.3, "entropy_at_298_K_J_per_mol_K": 872, "strongest_harmonic_infrared_bands_[cm⁻¹,km/mol]": [[894, 258], [1046, 261], [1818, 267], [3010, 212], [3046, 229]], "atoms_Å": "W 0.000 0.000 0.000; H -1.454 0.022 -0.992; C 2.328 2.404 -2.041; C 2.012 0.916 -2.065; N 0.613 0.579 -1.808; C -0.179 0.776 -3.013; C -0.216 -0.437 -3.927; H 1.739 2.956 -2.776; H 3.383 2.568 -2.275; H 2.124 2.831 -1.060; H 2.292 0.509 -3.046; H 2.640 0.409 -1.334; H -1.197 1.031 -2.725; H 0.221 1.630 -3.576; H -0.776 -0.209 -4.837; H -0.703 -1.272 -3.424; H 0.788 -0.749 -4.222; C -0.156 3.716 2.234; C -0.618 2.320 1.842; N -0.368 1.936 0.459; C -0.715 2.976 -0.488; C -2.212 3.230 -0.599; H -0.252 3.830 3.316; H -0.748 4.504 1.769; H 0.892 3.880 1.973; H -0.108 1.602 2.480; H -1.685 2.226 2.083; H -0.210 3.914 -0.225; H -0.334 2.685 -1.462; H -2.645 3.538 0.355; H -2.722 2.324 -0.930; H -2.409 4.022 -1.325; C 3.932 1.317 1.039; C 2.470 1.224 1.453; N 1.761 0.016 1.041; C 2.469 -1.181 1.479; C 2.755 -1.252 2.971; H 4.056 1.227 -0.040; H 4.328 2.290 1.337; H 4.550 0.554 1.513; H 1.927 2.072 1.043; H 2.420 1.320 2.546; H 3.419 -1.280 0.934; H 1.861 -2.038 1.200; H 3.455 -0.485 3.305; H 1.838 -1.148 3.552; H 3.196 -2.223 3.209; C -0.933 -0.723 3.788; C -1.086 -1.402 2.434; N -1.385 -0.482 1.348; C -2.779 -0.091 1.313; C -3.694 -1.081 0.610; H -1.824 -0.152 4.053; H -0.771 -1.471 4.568; H -0.083 -0.041 3.790; H -0.169 -1.947 2.202; H -1.877 -2.161 2.510; H -3.139 0.060 2.340; H -2.853 0.872 0.808; H -4.725 -0.720 0.630; H -3.387 -1.196 -0.430; H -3.681 -2.062 1.090; C 1.866 -3.744 -1.014; C 1.292 -2.361 -1.286; N 0.180 -1.954 -0.433; C -0.823 -2.990 -0.292; C -1.528 -3.344 -1.593; H 2.147 -3.867 0.034; H 1.171 -4.543 -1.273; H 2.765 -3.882 -1.619; H 2.094 -1.631 -1.173; H 0.989 -2.302 -2.339; H -1.568 -2.639 0.412; H -0.378 -3.897 0.137; H -2.018 -2.461 -2.004; H -0.840 -3.736 -2.345; H -2.289 -4.106 -1.409"}}, {"species": "EtN=CHMe", "name": "N-ethylethanimine", "formula": "C4H9N", "smiles": "CC=NCC", "spin": "singlet"}], "run_times": ["search over shapes, conformers and spins, with the learned potential OrbMol-v2, 3 runs (14 to 91 atoms): 39 to 5,287 s each on 4 vCPUs (AMD EPYC).", "PBE0-D3(BJ) relaxations and vibrations, in the DFT code, 2 runs (77 to 91 atoms): 141 to 196 s each on one H200.", "single points in four functionals, with PBE0's charges and bond orders, in the DFT code, 3 runs (77 to 91 atoms): 73 to 142 s each on one H200.", "PBE0-D3(BJ) relaxations and vibrations, in the DFT code (14 atoms): 23 s on 4 vCPUs (AMD EPYC).", "single points in four functionals, with PBE0's charges and bond orders, in the DFT code (14 atoms): 47 s on 4 vCPUs (AMD EPYC).", "PBE0 single points without and with spin–orbit coupling, in the DFT code, 3 runs (77 to 91 atoms): 78 to 158 s each on 32 vCPUs (AMD EPYC).", "PBE0 single points without and with spin–orbit coupling, in the DFT code (14 atoms): 5 s on 4 vCPUs (AMD EPYC).", "search for the saddle point, with the learned potential OrbMol-v2 (91 atoms): 15,080 s on 4 vCPUs (AMD EPYC).", "PBE0-D3(BJ) saddle search and vibrations, in the DFT code (91 atoms): 106 s on one H200."]}